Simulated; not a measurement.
{"formula": "Zr2PtAl3", "space_group": "P6_3/mmc", "property": "a calculation that gave no result", "of": {"calculation": "magnetocrystalline anisotropy", "settings": {"functional": "r2SCAN", "self-consistent": false}}, "method": {"name": "magnetocrystalline anisotropy, for the crystal as relaxed in r²SCAN", "program": "dft"}, "caution": "The crystal's structure or ground state is in some doubt; see the notes after the results.", "structure": {"cell": {"a": 5.327, "c": 8.396}, "sites": [["Zr", "4f", "1/3", "2/3", 0.0676], ["Pt", "2a", 0, 0, 0], ["Al", "6h", 0.831, 0.662, 0.25]], "relaxed_in": "r²SCAN", "starting_structure": "a calculated one from the Alexandria database"}, "ground_state": {"method": "r²SCAN", "program": "dft", "energy_above_hull_meV_per_atom": 0, "magnetic_order": "antiferromagnetic"}, "notes_on_the_results": {"notes": ["The anisotropy is not settled, since the spins' response to spin–orbit coupling could not be solved.", "The remaining notes are on the crystal's structure and ground state.", "DFT often gives a metal weak moments that the real one lacks, so this one's may not be real.", "In its magnetic order, a distortion shifts atoms by up to 0.01 Å, which is averaged out in the structure that is given."]}, "run_times": {"this_calculation": ["r²SCAN single point with force-theorem magnetic anisotropy, stopped by an error (24 atoms, 108 k-points, spin-polarised): 1.7 min on 16 vCPUs (Intel Xeon)."]}}